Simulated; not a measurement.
{"formula": "GaAs", "space_group": "F-43m", "property": "point defect", "of": {"defect": "interstitial Fe"}, "method": {"name": "DD-RSH-CAM supercell at one k-point, with the atoms relaxed from where r²SCAN left them after a search in PBEsol, and corrected for its size, with r²SCAN's changes of energy in a larger supercell of 128 atoms", "program": "VASP 6.6.1, with our DFT code for the band gap and the permittivities, and pydefect 0.10.1 for the correction", "known_error": "Only four levels of V to Ni in semiconductors were checked, which were 0.5 eV from measured ones on average and up to 1.2; those tests had no larger supercell and no relaxation in the hybrid. This method failed a later check on impurities of many sorts, though it would have passed without the cases in Ge. It missed 6 of 24 measured levels, and we allowed at most a fifth. With each missed one put at a band edge, it was off by 19% of the gap on average, and a guess of mid-gap by 28%. That leaves out 82 more, which it hadn't settled or hadn't been run for. Of the 17 in hosts other than Ge it missed 3, and was off by 14%, against that guess's 25%."}, "notes": ["Where Fe has a partly filled d or f shell, its levels are less sure, since its starting structures and spins come from semilocal functionals, and a hybrid too can misplace such a shell.", "Only its likeliest places were calculated, so a lower one may have been missed. Only the nearest neighbours are listed, so longer bonds may be left out."], "caution": "Some of these results are doubtful; see the notes after them.", "structure": {"cell": {"a": 5.666}, "sites": [["Ga", "4a", 0, 0, 0], ["As", "4c", 0.25, 0.25, 0.25]], "relaxed_in": "r²SCAN", "starting_structure": "a measured one from the Crystallography Open Database"}, "values": {"host_band_gap_eV": 1.53, "stable_charges": [2, 1, 0], "further_charges_may_be_stable": true, "transition_levels": [{"charges": "+2/+1", "above_valence_band_eV": 1.09, "below_conduction_band_eV": 0.44}, {"charges": "+1/0", "above_valence_band_eV": null, "below_conduction_band_eV": null}], "capture_of_a_carrier": {"charge_before": 1, "captures": "hole", "zero_phonon_line_eV": 1.09, "relaxation_energy_eV": 0.2, "mean_phonon_energy_meV": 27, "huang_rhys_factor": 7.5, "classical_barrier_to_nonradiative_capture_eV": 0.99, "emission_peak_if_radiative_eV": 0.89, "emission_width_at_300_K_eV": 0.25}}, "ground_state": {"method": "r²SCAN", "program": "our DFT code", "energy_above_hull_meV_per_atom": 0, "magnetic_order": "none"}, "notes_on_the_results": {"notes": ["Charges from +4 to −4 were calculated, in a supercell of 54 atoms whose images lie 12.0 Å apart. There, at one mean-value k-point, away from Γ, VASP relaxed 47 defect structures with PBEsol, and then, with r²SCAN, the best at each charge that the defect held. A relaxation stops, often at its first step in the second functional, once it is predicted to gain under 4 meV more in the first or 8 meV in the second, and that gain is counted. One that runs out of steps may have up to 50 meV left. The size correction (after Kumagai and Oba) uses a static permittivity of 13.6.", "VASP then relaxed the perfect cell and seven of the defect's structures in DD-RSH-CAM, on the same lattice. The perfect cell's atoms hardly moved. The valence-band top is the perfect cell's highest level, moved by r²SCAN's step from its k-point to the true top, and the gap of 1.5 eV is DD-RSH-CAM's by our DFT code. DD-RSH-CAM's share of exact exchange falls from 100% at short range to 9% at long range, which is the inverse of the crystal's electronic permittivity, and is half way between at 0.4 Å.", "With r²SCAN, VASP also relaxed the states that are stable or nearly so in a larger supercell, of 128 atoms whose images lie 16.0 Å apart, and corrected them likewise. That changed their energies by −0.04 eV at +2, 0.00 eV at +1 and −0.02 eV at 0. DD-RSH-CAM wasn't run in that cell, and its energies at those charges are given the same changes.", "As the Fermi level rises through the gap, the defect's charge goes from +2 to +1, then 0. (+2/+1) lies 1.09 eV above the valence-band top and 0.44 eV below the conduction-band bottom. (+1/0) isn't settled: at a charge of 0, a further electron may well be held like the one before it, but this method can't show by how much. It isn't known whether the defect can turn negative.", "Counting from the valence-band top, the study from r²SCAN's energies, in HSE06's gap of 1.4 eV, has (+1/0) at 1.01 eV. That puts (+1/0) 0.34 eV below HSE06's conduction-band bottom.", "At a charge of +2, with four unpaired electrons and 96% of the atoms' spin on one Fe, it has 4 Ga at 2.63 to 2.67 Å and 6 As at 2.77 to 2.89 Å. At a charge of +1, with three unpaired electrons and 96% of the atoms' spin on one Fe, it has 4 Ga at 2.57 to 2.60 Å and 6 As at 2.72 to 2.92 Å.", "At a charge of −1 the run of a structure that isn't among the stable ones in r²SCAN didn't finish soundly, and is left out.", "The defect's own relaxation in DD-RSH-CAM gained 0.09 eV at +2, 0.03 eV at +1, 0.14 eV at 0, 0.34 eV at −2, 0.68 eV at −3 and 0.10 eV at −4.", "At a charge of +1 the defect can capture a hole from the valence-band top, which frees 1.09 eV. The atoms then move, by 1.8 amu^½ Å in mass-weighted distance, and give 0.20 eV to phonons, so the emission peaks at 0.89 eV. Of that relaxation, 0.07 eV is the correction for the cell's size, mostly for the ions' polarisation beyond it. The motion and its forces are only those within the cell. By the forces that set off that motion, the phonons' mean energy is 27 meV, and so the Huang–Rhys factor is 7.5. That makes the band 0.17 eV wide at half its height in the cold, and 0.25 eV at 300 K. The two states' parabolas cross 0.99 eV up, which is the classical barrier to capture without light. Any error in DD-RSH-CAM's gap passes into these energies. Stiff modes rule the phonons' mean energy, so the Huang–Rhys factor is a lower bound. This isn't the light of a transition within Fe's own d or f shells, which wasn't calculated. This hybrid's light wasn't checked against measurement.", "These further numbers aren't settled. By DD-RSH-CAM's own states, at +2, +1, 0, −2, −3 and −4, (+1/0) lies 0.49 eV inside the conduction band. The energy of so spread an electron depends on the cell. At its one k-point, the perfect crystal's lowest empty level lies 0.98 eV above the conduction-band bottom, and the electron gains up to 0.15 eV by exchange with itself.", "The functionals r²SCAN, HSE06 and DD-RSH-CAM agree that this defect can turn positive (a donor level), but not on its charges: in r²SCAN it is stable at a charge of +1 and 0; in HSE06 and DD-RSH-CAM at +2, +1 and 0. A level counts here however deep it is, and needn't dope the crystal. Further charges may be stable in HSE06 and DD-RSH-CAM. The one level that can be compared is (+2/+1): HSE06 and DD-RSH-CAM put it 10% and 71% of the way up their gaps, and differ by 61% of the gap. Levels that aren't settled in HSE06 or DD-RSH-CAM are left out of this comparison, and the functionals may differ more on those. These results aren't independent: each hybrid starts from r²SCAN's structures and spins and tries no other charge, and r²SCAN takes HSE06's band edges.", "Across a series of dopants between the atoms in this crystal, r²SCAN, HSE06 and DD-RSH-CAM mostly agree on the trend of the levels that all three give as values. Among 16 dopants, 66 pairs of those levels have the same charges and lie at least 5% of the gap apart in some functional, and all three put 65 of these pairs in the same order. That leaves out any level that one of them doesn't settle, on which they may agree less. On whether a dopant can turn positive, negative, both or neither anywhere in the gap, they agree for 18 of the 18 whose stable charges all three give.", "The remaining notes are on the crystal's structure and ground state.", "At its size, the gap in r²SCAN is typically 20 to 40% too narrow, by our tests, and can be under half the real one."]}, "run_times": {"this_property": ["Our DFT code, r²SCAN DFPT permittivity and Born charges with their ground state (2 atoms, 8×8×8 k-mesh, further k-points of its own for the field's response): 8 s on 4 vCPUs (Intel Xeon).", "Our DFT code, RPA@r²SCAN dielectric matrix at one q-point with its ground state (2 atoms, 2×2×2 k-mesh, 408 empty bands, 150 eV screening cutoff): 3 s on 4 vCPUs (Intel Xeon).", "Our DFT code, DD-RSH-CAM single point (2 atoms, 7×7×7 k-mesh): 7 s on 16 vCPUs (Intel Xeon).", "Our DFT code, DD-RSH-CAM's screened stand-in single point with band energies (2 atoms, 7×7×7 k-mesh, bands at 1 k-point): 9 s on 16 vCPUs (Intel Xeon).", "Our DFT code, r²SCAN single point (2 atoms, 6×6×6 k-mesh): 3 s on 4 vCPUs (AMD EPYC).", "Our DFT code, HSE06 single point with band energies (2 atoms, 7×7×7 k-mesh, bands at 1 k-point): 8 s on 16 vCPUs (AMD EPYC).", "Our DFT code, r²SCAN single point with band energies (2 atoms, 7×7×7 k-mesh, bands at 4 k-points): 4 s on 4 vCPUs (AMD EPYC).", "Our DFT code, r²SCAN DFPT Γ-point phonons, permittivity and Born charges with their ground state (2 atoms, 8×8×8 k-mesh, further k-points of its own for the field's response): 16 s on 4 vCPUs (Intel Xeon).", "pydefect, finite-size charge corrections, 62 runs: 1 to 3 s each on 4 vCPUs (AMD EPYC), summing to 2.2 min.", "Its runs, timed or not, include those on the perfect crystal, and the semilocal search for the defect's structures."]}}